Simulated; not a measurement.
{"formula": "Rb2NaIrH6", "space_group": "Fm-3m", "property": "relaxed structure and formation energy", "method": {"name": "r²SCAN", "program": "dft", "known_error": "On compounds other than oxides and halides in our tests, it missed measured formation enthalpies by 0.06 eV per atom and volumes by 1.6% on average. Its competing phases and elements may have used any of our builds. Put on one zero, their energies agreed within 0.13 meV per atom in nine of ten, but about one magnetic run in fifty ended in another state."}, "notes": ["A learned potential took the relaxation's first steps, and DFT finished it. No distortion of lower symmetry was looked for, except any that an order of spins or orbitals brings, so the crystal may be unstable against one.", "The values with spin–orbit coupling rest on a further run, with no atom moved. All the others leave it out.", "The hull is built from a list of measured and predicted phases of these elements, in the same method. Most of those were relaxed by a learned potential and then loosely by DFT, which in a few left the potential's cell as it was.", "In our tests the cohesive energies of 22 transition metals missed by 0.4 eV per atom on average, and a compound carries its elements' errors in proportion.", "The formation energy leaves out zero-point energy, which matters with so much hydrogen.", "The formation energy is relative to bcc Rb, bcc Na, fcc Ir and H₂ molecules.", "Our list of phases has no other structure of this formula, so none was compared.", "The gap in r²SCAN is typically 20 to 30% too narrow, by our tests.", "With spin–orbit coupling a gap in r²SCAN is usually too narrow, so it needn't be nearer the real one than the gap without."], "values": {"formation_energy_eV_per_atom": -0.426, "energy_above_hull_meV_per_atom": 26, "cohesive_energy_eV_per_atom": 2.8, "band_gap_eV": 2.63, "gap_is_direct": false, "least_direct_gap_eV": 2.67, "density_g_per_cm3": 4.56, "volume_Å3_per_atom": 14.3, "magnetic_order": "none", "formation_energy_with_spin_orbit_eV_per_atom": -0.425, "band_gap_with_spin_orbit_eV": 2.27, "least_direct_gap_with_spin_orbit_eV": 2.36, "dimensions_of_bonding": 3, "is_polar": false, "nearest_neighbours_Å": {"Ir–H": 1.69, "Na–H": 2.46, "Rb–H": 2.96}, "neighbours": {"Rb": "12 H at 2.96 Å [distorted RbH₁₂ cuboctahedron]", "Na": "6 H at 2.46 Å [NaH₆ octahedron]", "Ir": "6 H at 1.69 Å [IrH₆ octahedron]", "H": "1 Ir at 1.69 Å, 1 Na at 2.46 Å and 4 Rb at 2.96 Å"}, "shortest_distances_of_other_pairs_Å": {"Rb–Na": 3.59, "Rb–Ir": 3.59}, "lowest_mixture_of_other_formulas": [{"formula": "Rb3IrH6", "space_group": "Fm-3m", "share_of_atoms": 0.667, "formation_energy_eV_per_atom": -0.444, "structure_is_from": "OQMD"}, {"formula": "Na3IrH6", "space_group": "Pnma", "share_of_atoms": 0.333, "formation_energy_eV_per_atom": -0.468, "structure_is_from": "the Materials Project"}], "energy_above_that_mixture_meV_per_atom": 26}, "structure": {"cell": {"a": 8.301}, "sites": [["Rb", "8c", 0.25, 0.25, 0.25], ["Na", "4a", 0, 0, 0], ["Ir", "4b", 0.5, 0.5, 0.5], ["H", "24e", 0.2964, 0, 0]], "relaxed_in": "r²SCAN", "before_relaxation": {"source": "a calculated one from the Alexandria database", "space_group": "Fm-3m", "cell": {"a": 8.311}, "sites": [["Rb", "8c", 0.25, 0.25, 0.25], ["Na", "4a", 0, 0, 0], ["Ir", "4b", 0.5, 0.5, 0.5], ["H", "24e", 0.295, 0, 0]]}}, "notes_on_the_results": {"notes": ["Through its 6 H, Na shares corners with 6 Ir. Through its 6 H, Ir shares corners with 6 Na. That count leaves out Rb.", "No moments survive from a start with parallel spins.", "The band gap is indirect, from Γ to X. The least direct gap lies at X."]}, "run_times": {"relaxation_and_ground_state": ["The learned potential PET-MAD, first guess at the structure, which DFT may not use (10 atoms): 14 s on 4 vCPUs (AMD EPYC).", "r²SCAN single point, 3 runs (10 atoms): from 4 s (7×7×7 k-mesh) to 9 s (4×4×4 k-mesh, spin-polarised) on 4 vCPUs (Intel Xeon), summing to 18 s.", "r²SCAN relaxation (10 atoms, 4×4×4 k-mesh, 5 steps): 8 s on 4 vCPUs (Intel Xeon).", "r²SCAN single point with band energies, 3 runs (10 atoms, 4×4×4 k-mesh): from 4 s (bands at 11 k-points) to 8 s (bands at 33 k-points) on 4 vCPUs (Intel Xeon), summing to 18 s.", "r²SCAN+SOC single point with band energies (10 atoms, 4×4×4 k-mesh, bands at 9 k-points): 9 s on 4 vCPUs (Intel Xeon).", "r²SCAN+SOC single point with band energies (10 atoms, 4×4×4 k-mesh, with a search for the band edges over many further k-points): 6 s on 16 vCPUs (Intel Xeon).", "Together these used 6.1 vCPU-minutes."]}}